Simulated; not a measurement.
{"formula": "MgCu2In2", "space_group": "Pmmn", "property": "orbital make-up of the electronic states", "method": {"name": "r²SCAN, with Löwdin's projections of the states", "program": "our DFT code", "known_error": "In our tests on 61 crystals, our DFT code and VASP agreed within 0.05 eV on a centre and 1 point on a share nine times in ten, but another choice of orbitals often changes a share by 10 to 60% of itself, and typically moves a centre by 0.1 eV, or by 0.3 for an early metal's d and 0.7 for a metal's p."}, "notes": ["Our DFT code projects the states on free atoms' orbitals, made orthogonal by Löwdin's method, and our own script averages over energy, so counts and shares are approximate.", "A shell's centre is the mean energy of the middle 80% of its filled states, over all its element's atoms, and its marks are the means around their 10% and 90% points. Its count includes its share of the bonds, so a formally empty shell has one too.", "Energies are from the Fermi level, and states are counted down to −12 eV, or −17 for In 5s and In 5p. A shell may have gaps between its marks, so its centre is a mean and needn't be a level. Weight in a distant band can pull a mark far out, and the centre too.", "Densities of states are of both spins, and are converged to about 5%, except beside narrow peaks and in dips. Those at the Fermi level are averaged over about 0.1 eV, so beside a steep edge they take in its tail.", "The rest of the states lies in shells that aren't named, such as most elements' outer s, or in no orbital, as between the atoms. Most metals' empty p shells aren't projected on, so their neighbours' counts and shares take in part of that weight.", "These states are calculated without spin–orbit coupling, which would split In 5p."], "values": {"filled_shells": {"Cu 3d": {"electrons_per_atom": 9.8, "centre_eV": -3.46, "lower_mark_eV": -4.1, "upper_mark_eV": -2.8}, "In 5s": {"electrons_per_atom": 1.3, "centre_eV": -5.86, "lower_mark_eV": -8.7, "upper_mark_eV": -1.6}, "In 5p": {"electrons_per_atom": 2.6, "centre_eV": -3.1, "lower_mark_eV": -6.9, "upper_mark_eV": -0.6}}, "states_at_the_fermi_level_per_eV_per_atom": 0.28, "mean_states_per_eV_per_atom_in_ranges_from_the_fermi_level": {"−1.5 to 0 eV": 0.34, "−0.3 to 0 eV": 0.26, "0 to 0.3 eV": 0.25, "0 to 1.5 eV": 0.22}, "shares_at_the_fermi_level_percent": {"In 5p": 60, "Cu 3d": 9, "In 5s": 9, "the rest": 22}, "states_at_the_fermi_level_per_eV_per_atom_of_its_element": {"Cu 3d": 0.065, "In 5s": 0.061, "In 5p": 0.41}}, "structure": {"origin_choice": 2, "cell": {"a": 4.436, "b": 4.454, "c": 9.293}, "sites": [["Mg", "2a", 0.25, 0.25, 0.1717], ["Cu", "2b", 0.25, 0.75, 0.0085], ["Cu", "2b", 0.25, 0.75, 0.3306], ["In", "2a", 0.25, 0.25, 0.5002], ["In", "2a", 0.25, 0.25, 0.8307]], "relaxed_in": "r²SCAN", "starting_structure": "a calculated one from the Alexandria database"}, "ground_state": {"method": "r²SCAN", "program": "our DFT code", "energy_above_hull_meV_per_atom": 10, "magnetic_order": "none"}, "notes_on_the_results": {"notes": ["Within 1.5 eV of the Fermi level the density of states, per eV and atom and averaged over about 0.1 eV, is highest (0.42) at the lower end of that range. Within 1.5 eV of the Fermi level it is lowest (0.18) at +0.80 eV.", "The remaining notes are on the crystal's structure and ground state.", "The crystal lies 10 meV per atom above another structure of this formula, one built by analogy with a form of MgPd₂In₂, in space group P-3m1."]}, "run_times": {"this_property": ["Our DFT code, r²SCAN single point with density of states (10 atoms, 256 k-points, 1,575-point k-mesh for the density of states): 25 s on 16 vCPUs (AMD EPYC)."]}}